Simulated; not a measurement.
{"formula": "Ca4Al6O12S", "space_group": "I-43m", "property": "refractive index and optical absorption", "method": {"name": "r²SCAN by independent particles, moved to HSE06's gap, without excitons, local fields, phonons or spin–orbit coupling", "program": "dft", "known_error": "In our tests on 54 crystals with direct gaps over 1.2 eV, it missed the refractive index measured below the gap by 3% on average, while Abbe numbers were about a quarter too high, and absorption near the edge was often only half the measured."}, "notes": ["The remaining notes are on the crystal's structure and ground state.", "The gap in r²SCAN is typically 20 to 30% too narrow, by our tests."], "structure": {"cell": {"a": 9.022}, "sites": [["Ca", "8c", 0.1777, 0.1777, 0.1777], ["Al", "12d", 0.25, 0.5, 0], ["O", "24g", 0.146, 0.146, 0.4252], ["S", "2a", 0, 0, 0]], "relaxed_in": "r²SCAN", "starting_structure": "a calculated one from the Materials Project"}, "values": {"refractive_index_at_long_wavelengths": 1.63, "electronic_permittivity": 2.66, "refractive_index_at_589_nm": 1.65, "abbe_number": 39, "onset_of_direct_absorption_at_1_per_μm_eV": 4.99, "onset_above_band_gap_eV": 0.04, "onset_of_direct_absorption_at_10_per_μm_eV": 6.35, "direct_absorption_at_589_nm_per_μm": 0, "efficiency_of_an_ideal_solar_cell_0.5_μm_thick_by_direct_absorption_percent": 0.0}, "ground_state": {"method": "r²SCAN", "program": "dft", "energy_above_hull_meV_per_atom": 11, "magnetic_order": "none"}, "notes_on_the_results": {"notes": ["Every transition is moved up by 0.71 eV, which makes the least direct gap 4.96 eV, as in HSE06. That is also its band gap.", "The transition across r²SCAN's least direct gap, at Γ, is allowed: its Kane energy 2|p|²/m is 1.8 eV, as a mean over polarisations. That is summed over the 3 transitions within about 0.03 eV of the lowest.", "Up to 12 eV, the mean ε₂, smoothed, has peaks of 6.3 at 6.9 eV, 2.1 at 8.0 eV, 2.6 at 8.9 eV and 3.1 at 9.7 eV.", "The onsets share the error of HSE06's gap. In our tests on crystals other than halides to which it gave 4 to 6 eV, HSE06 missed 14 measured band gaps by 0.4 eV on average, nearly always too narrow, and 28 edges of absorption by as much, either way."]}, "run_times": {"this_property": ["HSE06 single point (23 atoms, 3×3×3 k-mesh): 15 s on 16 vCPUs (AMD EPYC).", "r²SCAN single point with independent-particle optics, 2 runs (23 atoms, 4×4×4 k-mesh): 15 s (1 k-point for the optics, 63 empty bands) and 2.4 min (96 empty bands) on 4 vCPUs (AMD EPYC).", "Together these used 15 vCPU-minutes."]}}